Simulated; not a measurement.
{"formula": "Mg7Pd2In2", "space_group": "Immm", "property": "plasma frequency and Fermi velocity", "method": {"name": "r²SCAN", "program": "The DFT code and BoltzTraP2 26.3.1", "known_error": "In our tests on 28 metals, its plasma frequencies missed the measured ones by 13% in the median and were mostly too high, most of all in the magnets Fe and FeSn, at 1.7 and 2.6 times the measured."}, "notes": ["BoltzTraP2 interpolated the bands from 450 irreducible k-points. The sums over the Fermi surface are at 300 K, without spin–orbit coupling. The plasma frequency is Drude's, unscreened. All electrons are taken to have one mean free path λ, which isn't calculated. Correlations that make electrons heavier are left out."], "structure": {"cell": {"a": 4.572, "b": 9.047, "c": 10.68}, "sites": [["Mg", "2a", 0, 0, 0], ["Mg", "4j", 0.5, 0, 0.1566], ["Mg", "8l", 0, 0.2702, 0.1455], ["Pd", "4h", 0, 0.2643, 0.5], ["In", "4i", 0, 0, 0.3514]], "relaxed_in": "r²SCAN", "starting_structure": "a calculated one from the Alexandria database"}, "values": {"plasma_frequency_eV": 6.0, "rms_fermi_velocity_1e5_m_per_s": 10.1, "resistivity_times_mean_free_path_1e-16_ohm_m2": 14.2, "lowest_plasma_frequency_eV": 5.55, "highest_plasma_frequency_eV": 6.49, "resistivity_times_mean_free_path_along_best_axis_1e-16_ohm_m2": 12.2, "resistivity_times_mean_free_path_along_worst_axis_1e-16_ohm_m2": 16.6}, "ground_state": {"method": "r²SCAN", "program": "dft", "energy_above_hull_meV_per_atom": 36, "magnetic_order": "none"}, "notes_on_the_results": {"notes": ["The plasma frequency is 6.49 eV along a, 5.91 along b and 5.55 along c, with a root mean square of 6.00. On their own k-mesh, these sums have 0.27 states per eV and atom at the Fermi level.", "The resistivity times λ is 12.2 × 10⁻¹⁶ Ω m² along a, 14.4 along b and 16.6 along c, with a harmonic mean of 14.2."]}, "run_times": {"this_property": ["r²SCAN single point with band energies, 5 runs (11 atoms, 288 k-points): from 10 s (bands at 72 k-points) to 29 s (bands at 320 k-points) on 16 vCPUs (AMD EPYC), summing to 99 s.", "BoltzTraP2, band interpolation and Boltzmann transport, 3 runs (11 atoms, 7 bands): from 13 s (72 irreducible k-points) to 24 s (188 irreducible k-points) on 4 vCPUs (Intel Xeon), summing to 58 s.", "Together these used 30 vCPU-minutes."]}}